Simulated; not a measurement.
{"formula": "AcInO3", "space_group": "Pnma", "property": "electric field gradients and quadrupole couplings", "method": {"name": "r²SCAN", "program": "dft", "known_error": "In our tests on 74 crystals, 83 quadrupole couplings of various elements lay typically 10% from the measured ones, and within 25% four times in five, though small ones can be far off."}, "notes": ["The gradients are for atoms at rest. Vzz is the tensor's principal value of largest size. A coupling is the size of eQVzz/h, for the isotope's tabulated quadrupole moment Q (Stone, IAEA, INDC(NDS)-0833, 2021). A site's number counts its element's sites in the structure's order.", "Spin–orbit coupling is left out, which can move the gradients at and beside In. In our tests it moved some heavy elements' by next to nothing, and Bi's in Bi₂Se₃ by over half.", "We haven't compared a gradient at Ac with measurement, so the known error doesn't cover it.", "The remaining notes are on the crystal's structure and ground state.", "The gap in r²SCAN is typically 20 to 30% too narrow, by our tests."], "values": {"sites": {"In": {"Vzz_1e21_V_per_m2": 1.28, "asymmetry": 0.77, "Vzz_axis": "at 54° to its shortest bond (to O)", "isotope": "115In", "quadrupole_coupling_size_MHz": 23.9, "highest_NQR_line_MHz": 3.78}, "Ac": {"Vzz_1e21_V_per_m2": -26.7, "asymmetry": 0.11}, "O1": {"Vzz_1e21_V_per_m2": 5.72, "asymmetry": 0.09, "isotope": "17O", "quadrupole_coupling_size_MHz": 3.54, "highest_NQR_line_MHz": 1.06}, "O2": {"Vzz_1e21_V_per_m2": 5.51, "asymmetry": 0.29, "isotope": "17O", "quadrupole_coupling_size_MHz": 3.41, "highest_NQR_line_MHz": 1.01}}}, "structure": {"cell": {"a": 5.998, "b": 8.363, "c": 5.875}, "sites": [["In", "4a", 0, 0, 0], ["Ac", "4c", 0.0446, 0.25, 0.4888], ["O", "4c", 0.468, 0.25, 0.594], ["O", "8d", 0.2061, 0.5506, 0.7051]], "relaxed_in": "r²SCAN", "starting_structure": "a calculated one from the Open Quantum Materials Database"}, "ground_state": {"method": "r²SCAN", "program": "dft", "energy_above_hull_meV_per_atom": 0, "magnetic_order": "none"}, "notes_on_the_results": {"notes": ["By Löwdin's projections, In's p orbital along the axis of Vzz holds 0.40 electrons, and the two across it 0.42 each on average. These counts move charge from anions to cations, so they compare only between sites with like neighbours, and to about 0.03 electron. In our tests an imbalance of under 0.2 electron followed the gradient poorly."]}, "run_times": {"this_property": ["r²SCAN single point with electric field gradients (20 atoms, 150 k-points): 59 s on 4 vCPUs (Intel Xeon).", "r²SCAN single point (20 atoms, 150 k-points): 92 s on 4 vCPUs (Intel Xeon).", "Together these used 10 vCPU-minutes."]}}